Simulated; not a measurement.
{"formula": "AgPuF6", "space_group": "R-3", "property": "vacancy", "of": {"defect": "F vacancy", "charge": 0}, "method": {"name": "r²SCAN supercell, relaxed in a fixed cell", "program": "dft", "known_error": "In 25 pure metals the vacancy's energy was 0.3 eV from the measured one on average and up to 1.1 eV off, and five vacancies other than O's in compounds with a gap were 0.2 to 1.1 eV too low; no alloy or metallic compound was checked, and of magnetic compounds only two oxides, whose O vacancies were 0.3 and 0.9 eV too high."}, "notes": ["Only the neutral defect was calculated, though in a crystal with a gap a charged one may cost less.", "The values leave out spin–orbit coupling.", "The remaining notes are on the crystal's structure and ground state.", "A partly filled 5f shell has several states in r²SCAN, and a calculation can end in one that is up to 0.1 eV per atom above the lowest, with another gap and another ranking of the magnetic orders.", "r²SCAN puts the filled 5f levels of plutonium too high and the empty ones too low, so the real gap may be much wider than r²SCAN's, as it was by 1.5 to 2 eV in our tests of three dioxides.", "r²SCAN can choose the wrong magnetic order, or give one to a crystal that really has none."], "caution": "The crystal's structure or ground state is in some doubt; see the notes after the results.", "structure": {"cell": {"a": 5.597, "c": 16.298}, "sites": [["Ag", "3a", 0, 0, 0], ["Pu", "3b", 0, 0, 0.5], ["F", "18f", 0.0146, 0.3874, 0.2416]], "relaxed_in": "r²SCAN", "starting_structure": "a calculated one from the Alexandria database"}, "values": {"formation_energy_with_its_atom_put_in_its_element_eV": null, "element_as": null, "change_of_net_moment_muB": null}, "ground_state": {"method": "r²SCAN", "program": "dft", "energy_above_hull_meV_per_atom": 57, "magnetic_order": "ferromagnetic", "kind_of_order_is_decided_in_this_method": false}, "notes_on_the_results": {"notes": ["Its energy isn't settled. Of the 37 atoms over 5.1 Å away, it moves 4 by more than the 0.5 Å that is allowed. The largest such move is F's 1.07 Å, so the supercell may be too small for it, or the crystal unstable. With the atom put back, the supercell doesn't return to the crystal's state, but stays 0.50 eV above it. It changes the moments of atoms over 5.1 Å away by up to 5.6 μB, so the supercell has left the crystal's magnetic state. In a supercell of 64 atoms that repeats every 11.2 Å, the calculation gave 3.29 eV for the vacancy, against F₂ molecules. Relaxed again without the vacancy, the supercell stays 0.50 eV above the undistorted crystal, so the vacancy is set against the undistorted one, with only 0.05 eV taken off for that. The cell's net moment changed by −22.63 μB. A lone vacancy's energy in this crystal may be very different, so nothing here counts as a value. A learned potential (PET-OMat) gave DFT its first guess.", "The remaining notes are on the crystal's structure and ground state.", "Started from a learned potential's guess instead, DFT relaxes the crystal into another form, with space group Fm-3m and 21.47 Å³ per atom, which is 3 meV per atom lower.", "Another structure of this formula, one built by analogy with a form of AgUF₆, in space group P4_2/mcm, lies 9 meV per atom below the crystal.", "The ground state's moments on plutonium are the spins alone, without the orbital moments that spin–orbit coupling brings. The real moments on plutonium, and their order, may be quite different, or they may vanish.", "The magnetic order is undecided, since the lowest states are too close to rank with confidence.", "The gap depends on the order: in r²SCAN and on the same k-points, another state, with opposed spins and no net moment, has a gap that is 0.07 eV wider."]}, "run_times": {"this_property": ["The learned potential PET-OMat, relaxations of a supercell with a vacancy (63 atoms, 1 defect position): 41 s on 16 vCPUs (Intel Xeon).", "r²SCAN relaxation in a fixed cell, with its SCF unconverged, 4 runs (2×2×2 k-mesh, spin-polarised): from 7.1 min (64 atoms) to 17 min (63 atoms) on 16 vCPUs, summing to 50 min.", "r²SCAN relaxation in a fixed cell, 4 runs (2×2×2 k-mesh, spin-polarised): from 60 min (64 atoms, 12 steps) to 4.4 h (63 atoms, 23 steps) on 32 vCPUs, summing to 10 h.", "r²SCAN single point, with its SCF unconverged, 5 runs (spin-polarised): from 5.9 min (63 atoms, 2×2×2 k-mesh) to 77 min (64 atoms, 50 k-points) on 16 vCPUs, summing to 3.2 h.", "r²SCAN single point, 5 runs (spin-polarised): from 45 min to 1.7 h (both of those: 63 atoms, 2×2×2 k-mesh) on 32 vCPUs, summing to 5.6 h.", "r²SCAN single point (8 atoms, 4×4×4 k-mesh, spin-polarised): 65 s on 4 vCPUs (Intel Xeon).", "Together these used 565 vCPU-hours.", "Its runs, timed or not, include those on the perfect crystal, but not any shared ones behind its element's energy."]}}